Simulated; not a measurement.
{"formula": "HoH3", "space_group": "P-3c1", "property": "electronic permittivity and Born charges", "method": {"name": "HSE06 perturbation theory, with the ions held, on the structure from r²SCAN", "program": "our DFT code", "known_error": "In our tests of HSE06 on 19 crystals without moments, the electronic permittivity was typically 2% from the measured one, and at worst 35% too low, but no tested crystal had 4f in the core."}, "notes": ["HSE06, or a U, can also open a gap in a crystal that is really a metal, and an insulator's response then doesn't apply to it.", "The structure's stability wasn't tested in HSE06.", "The remaining notes are on the crystal's structure and ground state.", "Ho is calculated as trivalent, with its 4f electrons held in the core, so their moment and levels are left out. Its PAW file is pslibrary's, regenerated with an added f projector that was set by agreement with VASP."], "caution": "Some of these results are doubtful; see the notes after them.", "values": {"electronic_permittivity": null, "refractive_index": null, "principal_refractive_indices": null, "birefringence": null, "reflectance_below_the_gap": null, "electronic_polarisability_Å3_per_formula_unit": null, "electronic_permittivity_tensor": null, "born_charges_e": null}, "structure": {"cell": {"a": 6.264, "c": 6.54}, "sites": [["Ho", "6f", 0.3373, 0, 0.25], ["H", "2a", 0, 0, 0.25], ["H", "4d", "1/3", "2/3", 0.1877], ["H", "12g", 0.0317, 0.3526, 0.9092]], "relaxed_in": "r²SCAN", "starting_structure": "a measured one, of the deuterated compound, from the Crystallography Open Database"}, "ground_state": {"method": "r²SCAN", "program": "our DFT code", "energy_above_hull_meV_per_atom": 0, "magnetic_order_without_4f_moments": "none"}, "notes_on_the_results": {"notes": ["The numbers that follow are only as calculated, and are too unsure to count as results. In HSE06 the least direct gap is under our limit of 0.3 eV, below which the response to a field may not be converged.", "Electronic permittivity ε∞, with the ions held: 6.73 in the plane of a and b and 6.38 along c, with a mean of 6.61. Well below the gap and above the vibrations, the mean gives a refractive index of 2.572, and the birefringence is 0.069, with the lower index for a field along c.", "Born charges in e, as means over directions: Ho +3.31 (principal values +2.99, +3.42 and +3.54), H1 −1.03 (principal values −1.31, −1.31 and −0.48), H2 −1.03 (principal values −1.30, −1.30 and −0.50), H3 −1.14 (principal values −1.28, −1.18 and −0.97).", "The crystal has no gap in r²SCAN, and a separate run found one of 0.18 eV in HSE06.", "Where the gap without exact exchange is narrow or closed, as it is here, HSE06's electronic permittivity can be far off.", "The remaining notes are on the crystal's structure and ground state.", "The ground state's bands, in r²SCAN, touch or overlap only slightly, and that functional can close a real gap."]}, "run_times": {"this_property": ["Our DFT code, HSE06 single point (24 atoms, 48 k-points): 58 s on 16 vCPUs (AMD EPYC).", "Our DFT code, HSE06 DFPT permittivity and Born charges with their ground state (24 atoms, 48 k-points, 896-point k-mesh for the field's response in a reduced basis, 1,280-point k-mesh for the sum of the electric susceptibility, 2×2×2 k-mesh for the exact exchange in that response): 19 min on 32 vCPUs (Intel Xeon).", "Together these used 10 vCPU-hours."]}}